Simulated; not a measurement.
{"formula": "SrMoO3", "space_group": "P-1", "property": "relaxed structure and formation energy", "method": {"name": "r²SCAN+U (U = 2.7 eV on Mo)", "program": "our DFT code", "known_error": "On oxides and halides with a U in our tests, it missed measured formation enthalpies by 0.03 eV per atom and volumes by 1% on average. Its competing phases and elements may have used any of our builds. Put on one zero, their energies agreed within 0.13 meV per atom in nine of ten, but about one magnetic run in fifty ended in another state."}, "notes": ["DFT took every step of the relaxation. No distortion of lower symmetry was looked for, except any that an order of spins or orbitals brings, so the crystal may be unstable against one.", "The hull is built from a list of measured and predicted phases of these elements, in the same method. Most of those were relaxed by a learned potential and then loosely by DFT, which in a few left the potential's cell as it was.", "The energies of the metals with a U, and of O₂, F₂ and Cl₂, each have a shift that is fitted to measured formation enthalpies.", "A label such as Mo1 counts that element's sites, in the structure's order.", "The formation energy is relative to fcc Sr (ferromagnetic in r²SCAN, unlike the real metal; the moments lower that metal by about 8 meV per Sr atom), Mo's fitted energy and O₂'s fitted energy.", "In r²SCAN+U, our DFT code puts Mo₂O₃, of which our lists have no measured sample, 0.2 eV per Mo below a mixture of Mo and MoO₂, with the metal at its fitted energy. VASP, whose U acts on other orbitals, puts it 0.1 eV above. So the energy of a reaction in which trivalent Mo changes its valence is unsure by a few tenths of an eV per Mo, which can bear on the energy above the hull. The U also works against Mo–Mo bonds, and removes the pairs of MoO₂'s measured structure.", "Its gap is called direct or indirect in the zone of the magnetic cell, which is twice as large as the crystal's primitive cell and folds its bands.", "The gap in r²SCAN+U may be too narrow, but a U on Mo or W can also open a gap in a crystal that is really a metal.", "r²SCAN+U can choose the wrong magnetic order, or give one to a crystal that really has none.", "With a U, an order of the d orbitals can distort a crystal far more than it really does."], "caution": "Some of these results are doubtful; see the notes after them.", "structure": {"cell": {"a": 5.613, "b": 5.619, "c": 5.651, "alpha": 119.44, "beta": 91.23, "gamma": 118.53}, "sites": [["Sr", "2i", 0.2481, 0.4991, 0.7471], ["Mo", "1a", 0, 0, 0], ["Mo", "1f", 0.5, 0, 0.5], ["O", "2i", 0.2064, 0.9775, 0.271], ["O", "2i", 0.2263, 0.4911, 0.2843], ["O", "2i", 0.3131, 0.0542, 0.8034]], "relaxed_in": "r²SCAN+U (U = 2.7 eV on Mo)", "before_relaxation": {"source": "a calculated one from the Alexandria database", "space_group": "C2/m", "cell": {"a": 8.09, "b": 8.157, "c": 5.733, "beta": 134.43}, "sites": [["Sr", "4i", 0.243, 0, 0.49], ["Mo", "4e", 0.25, 0.25, 0], ["O", "4g", 0, 0.2191, 0], ["O", "4h", 0, 0.2021, 0.5], ["O", "4i", 0.3228, 0, 0.0924]]}}, "values": {"formation_energy_eV_per_atom": -2.637, "energy_above_hull_meV_per_atom": 0, "band_gap_eV": 1.01, "gap_is_direct": false, "least_direct_gap_eV": 1.06, "density_g_per_cm3": 5.99, "volume_Å3_per_atom": 12.85, "magnetic_order": "antiferromagnetic", "kind_of_order_is_decided_in_this_method": true, "net_moment_μB_per_formula_unit": 0.0, "dimensions_of_bonding": 3, "is_polar": false, "nearest_neighbours_Å": {"Mo–O": 1.99, "Sr–O": 2.53}, "neighbours": {"Sr": "12 O at 2.53 to 3.16 Å [distorted SrO₁₂ cuboctahedron]", "Mo1": "6 O (2 at 1.99, 2 at 2.00 and 2 at 2.08 Å) [MoO₆ octahedron]", "Mo2": "6 O (2 at 1.99, 2 at 2.00 and 2 at 2.08 Å) [MoO₆ octahedron]", "O1": "2 Mo at 1.99 Å (164° apart) and 4 Sr at 2.62 to 3.12 Å", "O2": "2 Mo at 2.00 and 2.08 Å (166° apart) and 4 Sr at 2.59 to 3.06 Å", "O3": "2 Mo at 2.00 and 2.08 Å (161° apart) and 3 Sr (1 at 2.53, 1 at 2.81 and 1 at 2.85 Å)"}, "shortest_distances_of_other_pairs_Å": {"Sr–Mo": 3.43, "Sr–Sr": 3.91, "Mo–Mo": 3.94}, "lowest_mixture_of_other_formulas": [{"formula": "Sr4Mo3O10", "space_group": "Pbca", "share_of_atoms": 0.756, "formation_energy_eV_per_atom": -2.695, "structure_is_by_analogy": true}, {"formula": "SrMoO4", "space_group": "I4_1/a", "share_of_atoms": 0.133, "formation_energy_eV_per_atom": -2.678, "structure_is_from": "the Materials Project"}, {"formula": "Mo2O3", "space_group": "R-3c", "share_of_atoms": 0.111, "formation_energy_eV_per_atom": -1.926, "structure_is_by_analogy": true}], "energy_above_that_mixture_meV_per_atom": -30}, "measured": ["Measured on SrMoO3 (cubic perovskite, Pm-3m): density 6.127 g/cm³ (theoretical density).", "Measured on SrMoO3 (perovskite, Pm-3m): density 6.12 g/cm³ (from unit-cell volume).", "Measured on SrMoO3 (Pm-3m): formation enthalpy -295.6 kcal/mol, or -2.564 eV/atom (298 K).", "Measured on SrMoO3 (Pm-3m): formation enthalpy -295.6 kcal/mol (298 K).", "Measured on SrMoO3 (Pm-3m): formation enthalpy -306 kcal/mol (298 K)."], "notes_on_the_results": {"notes": ["The crystal's relaxation began in space group C2/m with 10 atoms in the primitive cell, and didn't keep that symmetry.", "Through its 12 O, Sr shares faces with 6 Sr and 8 Mo, and corners with 12 Sr. Through its 6 O, each Mo shares faces with 8 Sr, and corners with 6 Mo (Mo–O–Mo 161 to 166°).", "Started from a learned potential's guess instead, DFT relaxes the crystal into another form, which isn't clearly lower.", "Another structure of this formula, one from the Materials Project in space group I4/mcm, lies 1 meV per atom above the crystal, which counts as a tie, and has nearly the same volume.", "Another structure of this formula, one from the Materials Project in space group C2/m, lies 9 meV per atom above the crystal.", "Occupations of the d shells' natural orbitals, out of 1 for each spin, with U = 2.7 eV on Mo: Mo1, majority 0.97, 0.93, 0.37, 0.35, 0.32 and minority 0.32, 0.31, 0.25, 0.22, 0.18; Mo2, majority 0.97, 0.93, 0.38, 0.34, 0.32 and minority 0.33, 0.31, 0.25, 0.22, 0.19.", "The electrons with a U may settle in several states, and this is the lowest that a search found in this cell. The orbitals with a U have less symmetry than the starting structure, and the atoms were free to follow."]}, "run_times": {"relaxation_and_ground_state": ["The learned potential PET-MAD, first guess at the structure, which DFT may not use (10 atoms): 11 s on 4 vCPUs (AMD EPYC).", "Our DFT code, r²SCAN+U single point, 20 runs: from 8 s (10 atoms, 192 k-points, light settings) to 61 s (10 atoms, 200 k-points, spin-polarised, light settings) on 4 vCPUs, summing to 5.7 min.", "Our DFT code, r²SCAN+U single point, 39 runs (spin-polarised): from 7 s (20 atoms, 96 k-points, light settings) to 31 s (20 atoms, 108 k-points, light settings) on 16 vCPUs, summing to 8.3 min.", "Our DFT code, r²SCAN+U search for the lowest filling of the orbitals, 5 runs (spin-polarised, light settings): from 12 s (20 atoms, 12 k-points) to 8.0 min (10 atoms, 3×3×3 k-mesh) on 4 vCPUs, summing to 13 min.", "Our DFT code, r²SCAN+U relaxation, 17 runs (spin-polarised): from 8 s (10 atoms, 4×4×4 k-mesh, 2 steps) to 89 s (20 atoms, 150 k-points, 14 steps) on 16 vCPUs, summing to 9.8 min.", "Our DFT code, r²SCAN+U single point, 3 runs (spin-polarised): from 16 s (20 atoms, 108 k-points, light settings) to 98 s (20 atoms, 192 k-points) on 16 vCPUs, summing to 2.2 min.", "Our DFT code, r²SCAN+U single point (10 atoms, 192 k-points, spin-polarised, light settings): 56 s on 4 vCPUs (Intel Xeon).", "Our DFT code, r²SCAN+U relaxation (20 atoms, 72 k-points, spin-polarised, 23 steps): 6.0 min on 16 vCPUs (AMD EPYC).", "Our DFT code, r²SCAN+U single point with band energies, 2 runs (20 atoms, 150 k-points, spin-polarised): 27 s (bands at 66 k-points) and 32 s (bands at 148 k-points) on 16 vCPUs.", "Together these used 8.6 vCPU-hours."]}}